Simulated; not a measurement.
{"formula": "CsB3O5", "space_group": "P2_12_12_1", "property": "relaxed structure and ground state", "method": {"name": "BLYP", "program": "dft", "in_general": "The crystal is relaxed with density functional theory in a plane-wave PAW code, using BLYP, a GGA functional, with spin. DFT starts from a learned potential's guess (PET-MAD or PET-OMat) where that lies near the starting structure, and from the starting structure too where the guess goes far. A few collinear magnetic orders are tried wherever a moment survives, and the relaxation keeps the starting symmetry unless such an order lowers it. All this is at 0 K, for perfectly ordered crystals, without zero-point energy, spin–orbit coupling, a Hubbard U or long-range dispersion forces."}, "structure": {"cell": {"a": 6.181, "b": 8.615, "c": 10.219}, "sites": [["Cs", "4a", 0.0095, 0.24, 0.1398], ["B", "4a", 0.0271, 0.931, 0.8027], ["B", "4a", 0.0497, 0.1516, 0.6398], ["B", "4a", 0.25, 0.6285, 0.0339], ["O", "4a", 0.0618, 0.7761, 0.7847], ["O", "4a", 0.1091, 0.5671, 0.9448], ["O", "4a", 0.1281, 0.4821, 0.6058], ["O", "4a", 0.145, 0.0361, 0.7307], ["O", "4a", 0.2283, 0.2169, 0.5601]], "relaxed_in": "BLYP", "starting_structure": "a measured one from the Crystallography Open Database", "before_relaxation": {"space_group": "P2_12_12_1", "cell": {"a": 6.213, "b": 8.521, "c": 9.17}, "sites": [["Cs", "4a", 0.0196, 0.2412, 0.1293], ["B", "4a", 0.0288, 0.9247, 0.8051], ["B", "4a", 0.0755, 0.149, 0.6477], ["B", "4a", 0.2342, 0.629, 0.0306], ["O", "4a", 0.0376, 0.772, 0.7672], ["O", "4a", 0.0857, 0.5656, 0.9435], ["O", "4a", 0.127, 0.4786, 0.5974], ["O", "4a", 0.1679, 0.0306, 0.7449], ["O", "4a", 0.248, 0.2147, 0.5589]]}}, "values": {"volume_Å3_per_atom": 15.11, "density_g_per_cm3": 2.99, "formation_energy_eV_per_atom": -2.524, "band_gap_eV": 5.07, "least_direct_gap_eV": 5.14, "magnetic_order": "none"}, "measured": ["Measured at an unlisted temperature: a = 6.213 Å, b = 8.521 Å and c = 9.170 Å (Krogh-Moe, Acta Crystallographica B, 1974; COD 2105428). The relaxed volume is 12.1% larger. In the measured cell, the relaxed fractional coordinates put every atom within 0.23 Å of its measured place."], "notes_on_the_results": {"notes": ["Relaxed CsB₃O₅: space group P2_12_12_1, 36 atoms in the primitive cell, 15.11 Å³ per atom, 2.99 g/cm³", "Neighbours: Cs has 9 O at 3.04 to 3.83 Å [1 more O at 4.00 Å]. B1 and B3 have 3 O at 1.36 to 1.42 Å. B2 has 4 O (2 at 1.48, 1 at 1.49 and 1 at 1.50 Å). O1 has 2 B at 1.36 and 1.49 Å (124° apart) and 1 Cs at 3.04 Å. O2, O3 and O4 have 2 B at 1.37 to 1.50 Å (120 to 128° apart) and 2 Cs at 3.25 to 3.72 Å. O5 has 2 B at 1.36 and 1.48 Å (123° apart) and 1 Cs at 3.55 Å. The shortest Cs–B distance is 3.63 Å.", "Formation energy: −2.524 eV per atom, from bcc Cs (space group Im-3m), α-rhombohedral B (space group R-3m) and O₂ molecules.", "Magnetism: no moments survive from a start with parallel spins.", "Band gap (BLYP): 5.07 eV, indirect, from a point near k = (0, 0.44, 0) to Γ. The least direct gap is 5.14 eV, at Γ. Here k is in the reciprocal axes of the conventional cell."]}, "run_times": {"this_calculation": ["The learned potential PET-MAD, first guess at the structure, which DFT may not use (36 atoms): 16 s on 4 vCPUs (Intel Xeon).", "BLYP single point, 2 runs (36 atoms): 26 s (24 k-points, spin-polarised) and 29 s (72 k-points) on 4 vCPUs (AMD EPYC).", "BLYP relaxation, 2 runs (36 atoms, 24 k-points): 7 s (2 steps) and 44 s (10 steps) on 16 vCPUs (AMD EPYC).", "BLYP single point with band energies, 2 runs (36 atoms, 24 k-points): 10 s (bands at 15 k-points) and 15 s (bands at 55 k-points) on 16 vCPUs (AMD EPYC).", "Together these used 25 vCPU-minutes."]}}